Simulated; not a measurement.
{"formula": "FeRhPt2", "space_group": "Cmmm", "property": "Bader charges", "method": {"name": "r²SCAN, with Bader's analysis of the density", "program": "our DFT code", "known_error": "In our tests on over 100 crystals, our DFT code's and VASP's mean charges of an element differed by 0.01 e in the median, and by about 0.3 e at most, in perchlorates, where our DFT code's match a calculation with all the electrons."}, "notes": ["A Bader charge is not an oxidation state: in a salt it's usually smaller, and in an alloy it also counts how the atoms share the space.", "Our own script averages the atoms' charges, and gives any maximum of the density on a bond between two like atoms of a non-metal or metalloid to those atoms.", "Electrons between the atoms, as in an electride, count as an atom's unless the density has a maximum there.", "The values leave out spin–orbit coupling.", "The remaining notes are on the crystal's structure and ground state.", "r²SCAN puts the magnetic metals Cr, Fe and Co too low in energy beside many of their compounds, so one that has been made can seem unstable, most of all where that element is among its competing phases.", "r²SCAN can give a metal moments that are too large, or that the real one lacks, and can choose the wrong order."], "values": {"mean_charges_e": {"Fe": 0.87, "Rh": 0.07, "Pt": -0.47}, "mean_basin_volumes_Å3": {"Fe": 10.0, "Rh": 13.8, "Pt": 16.7}}, "structure": {"cell": {"a": 5.424, "b": 7.738, "c": 2.726}, "sites": [["Fe", "2a", 0, 0, 0], ["Rh", "2b", 0.5, 0, 0], ["Pt", "4f", 0.25, 0.25, 0.5]], "relaxed_in": "r²SCAN", "starting_structure": "a calculated one from the Alexandria database"}, "ground_state": {"method": "r²SCAN", "program": "our DFT code", "energy_above_hull_meV_per_atom": 39, "magnetic_order": "ferromagnetic"}, "notes_on_the_results": {"notes": ["The remaining notes are on the crystal's structure and ground state.", "The crystal lies 39 meV per atom above another structure of this formula, one from OQMD in space group P4/mmm."]}, "run_times": {"this_property": ["Our DFT code, r²SCAN single point with Bader charges (4 atoms, 3,456 k-points, spin-polarised): 65 s on 16 vCPUs (Intel Xeon)."]}}